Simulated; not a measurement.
{"formula": "Ag2AlBO4", "space_group": "I-4", "property": "Seebeck coefficient against doping and temperature", "of": {"carriers": "holes"}, "method": {"name": "Boltzmann equation at a constant relaxation time, on r²SCAN's bands with spin–orbit coupling", "program": "The DFT code and BoltzTraP2 26.3.1", "known_error": "In our only tests with gaps over 1 eV in r²SCAN, on three oxides and TiCoSb, whose gaps reach 2.2 eV, it fell short of all 14 measured coefficients, typically by a third."}, "notes": ["BoltzTraP2 interpolated the bands from 208 k-points that symmetry leaves distinct, and misses further points near the edges by about 1 meV.", "Each mass is that of one parabolic band with as many holes and the same conductivity or Seebeck coefficient. Those are of the holes alone, and count the undoped crystal's own among them.", "The values without an axis are for grains of all orientations side by side.", "While one sign of carrier conducts, the coefficient depends on how the relaxation time changes with energy, and not on its length. The second set of values has scattering in proportion to the density of states, which in doped crystals missed measurements by more, nearly always falling short, and sometimes had the wrong sign.", "Doping only moves the Fermi level in the static crystal's bands, which is crude at 10²¹ per cm³. Phonon drag and polarons are left out, and whether the crystal can be so doped or so heated isn't calculated.", "The remaining notes are on the crystal's structure and ground state.", "r²SCAN puts Cu's and Ag's filled d levels too high, so such a compound's gap is typically 0.8 to 1.5 eV too narrow, and can close."], "caution": "Some of these results are doubtful; see the notes after them.", "values": {"net_doping_per_cm3": [1e+18, 1e+19, 1e+20, 1e+21], "seebeck_coefficient_microvolt_per_K": {"300 K": [828, 629, 431, 232], "600 K": [866, 668, 469, 269], "900 K": [433, 683, 491, 292]}, "seebeck_coefficient_with_scattering_by_density_of_states_microvolt_per_K": {"300 K": [805, 606, 409, 216], "600 K": [859, 667, 469, 271], "900 K": [-797, 108, 489, 300]}, "seebeck_coefficient_by_axis_microvolt_per_K": {"a": {"300 K": [823, 624, 426, 228], "600 K": [864, 665, 467, 267], "900 K": [479, 685, 492, 293]}, "c": {"300 K": [852, 654, 455, 256], "600 K": [876, 678, 479, 278], "900 K": [269, 676, 487, 286]}}, "conductivity_over_relaxation_time_1e18_per_ohm_m_s": {"300 K": [0.0046, 0.046, 0.46, 4.5], "600 K": [0.0035, 0.035, 0.35, 3.4], "900 K": [0.0038, 0.028, 0.27, 2.7]}, "conductivity_over_relaxation_time_by_axis_1e18_per_ohm_m_s": {"a": {"300 K": [0.0058, 0.058, 0.58, 5.6], "600 K": [0.0042, 0.042, 0.42, 4.1], "900 K": [0.0044, 0.033, 0.33, 3.2]}, "c": {"300 K": [0.0023, 0.023, 0.23, 2.3], "600 K": [0.002, 0.02, 0.2, 2.0], "900 K": [0.0025, 0.016, 0.16, 1.6]}}, "undoped_seebeck_coefficient_microvolt_per_K": {"900 K": -628}, "undoped_seebeck_coefficient_with_scattering_by_density_of_states_microvolt_per_K": {"900 K": -649}, "undoped_seebeck_coefficient_by_axis_microvolt_per_K": {"a": {"900 K": -618}, "c": {"900 K": -654}}, "undoped_conductivity_over_relaxation_time_1e18_per_ohm_m_s": {"900 K": 0.0083}, "undoped_conductivity_over_relaxation_time_by_axis_1e18_per_ohm_m_s": {"a": {"900 K": 0.0087}, "c": {"900 K": 0.0073}}, "undoped_carriers_of_each_sign_per_cm3": {"900 K": 1.2e+17}, "fermi_level_below_the_valence_band_top_eV": {"300 K": [-0.19, -0.13, -0.07, -0.01], "600 K": [-0.43, -0.32, -0.2, -0.07], "900 K": [-0.69, -0.51, -0.33, -0.15]}, "conductivity_mass_in_electron_masses": {"300 K": [6.1, 6.1, 6.1, 6.3], "600 K": [8.1, 8.1, 8.1, 8.4], "900 K": [10, 10, 10, 11]}, "seebeck_mass_in_electron_masses": {"300 K": [13, 13, 13, 13], "600 K": [9.0, 9.0, 8.9, 8.6], "900 K": [7.1, 7.1, 7.0, 6.8]}, "highest_power_factor_over_relaxation_time_1e10_W_per_m_K2_s": {"300 K": 24, "600 K": 24, "900 K": 23}, "doping_at_that_power_factor_per_cm3": {"300 K": 1e+21, "600 K": 1e+21, "900 K": 1e+21}, "seebeck_coefficient_at_that_power_factor_microvolt_per_K": {"300 K": 232, "600 K": 269, "900 K": 292}, "gap_of_these_bands_eV": 1.29}, "structure": {"cell": {"a": 4.837, "c": 7.427}, "sites": [["Ag", "2a", 0, 0, 0], ["Ag", "2c", 0, 0.5, 0.25], ["Al", "2b", 0, 0, 0.5], ["B", "2d", 0, 0.5, 0.75], ["O", "8g", 0.1141, 0.2762, 0.6354]], "relaxed_in": "r²SCAN", "starting_structure": "a calculated one from the Alexandria database"}, "ground_state": {"method": "r²SCAN", "program": "dft", "energy_above_hull_meV_per_atom": 71, "magnetic_order": "none"}, "notes_on_the_results": {"notes": ["The undoped crystal's own electrons and holes change the coefficient by 10 μV/K or more up to 10¹⁸ per cm³ at 900 K, and the second set's often at heavier doping and lower temperature too. Those values hang on the gap, and on giving electrons and holes the same relaxation time. r²SCAN usually makes a gap too narrow. HSE06 gives these bands a gap of 2.44 eV.", "The holes are so heavy that they may hop rather than move in bands, which the calculation assumes.", "The bands have a gap of 1.29 eV, against a gap of 1.33 eV without spin–orbit coupling.", "Within 0.3 eV of their top, the valence bands have maxima at the zone-boundary point k = (0.5, 0, 0.5) (2 valleys), at a point near k = (0.05, 0.5, 0.01) (4 valleys, in one spin–orbit branch, 0.19 eV lower) and at the zone-boundary point k = (0.5, 0.5, 0) (2 valleys, in one spin–orbit branch, 0.29 eV lower). Here k is in the reciprocal axes of the conventional cell. Valleys with a barrier of under 15 meV between them count as one. Where the coupling parts the spins, a valley that is named for a point may lie beside it.", "The undoped values hang on the gap, and the coefficient above all on the assumption that electrons and holes have the same relaxation time. At 900 K the coefficient can be tens of μV/K off, since the sums count no state over 18 kT from the Fermi level. At 300 and 600 K the gap is too wide for the sums to give them.", "The highest power factor is sought among the dopings of 10¹⁷ to 10²¹ per cm³ that give the coefficient the carriers' own sign, and leave the Fermi level within 0.5 eV of the gap. At 300, 600 and 900 K it is still rising at one of those limits."]}, "run_times": {"this_property": ["r²SCAN+SOC single point with band energies, 2 runs (8 atoms, 5×5×5 k-mesh): 8 s (bands at 67 k-points) and 17 s (bands at 157 k-points) on 16 vCPUs (AMD EPYC).", "r²SCAN+SOC single point with band energies (8 atoms, 5×5×5 k-mesh, bands at 24 k-points): 12 s on 4 vCPUs (AMD EPYC).", "BoltzTraP2, band interpolation and Boltzmann transport (8 atoms, 12 bands, 208 irreducible k-points): 13 s on 4 vCPUs (AMD EPYC).", "BoltzTraP2, band interpolation and search for valleys (8 atoms, 12 bands, 208 irreducible k-points): 5 s on 4 vCPUs (AMD EPYC).", "Together these used 8.7 vCPU-minutes."]}}